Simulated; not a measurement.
{"formula": "La2H4Po", "space_group": "R-3m", "property": "electric field gradients and quadrupole couplings", "method": {"name": "r²SCAN", "program": "dft", "known_error": "In our tests on 74 crystals, 83 quadrupole couplings of various elements lay typically 10% from the measured ones, and within 25% four times in five, though small ones can be far off."}, "notes": ["The gradients are for atoms at rest. Vzz is the tensor's principal value of largest size. A coupling is the size of eQVzz/h, for the isotope's tabulated quadrupole moment Q (Stone, IAEA, INDC(NDS)-0833, 2021). A site's number counts its element's sites in the structure's order.", "Spin–orbit coupling is left out, which can move the gradients at and beside Po. In our tests it moved some heavy elements' by next to nothing, and Bi's in Bi₂Se₃ by over half.", "We haven't compared a gradient at Po with measurement, so the known error doesn't cover it.", "Our tests had no ²H.", "The remaining notes are on the crystal's structure and ground state.", "Nearly all the compounds of Po from which the hull is built are copies of like elements' compounds, so a missing competing phase is likelier than usual.", "Without spin–orbit coupling, the gap in r²SCAN of a compound of Pb, Bi or Po can be far wider than the real one, as it is in PbTe and Bi₂Te₃.", "With spin–orbit coupling a gap in r²SCAN is usually too narrow, so it needn't be nearer the real one than the gap without."], "values": {"sites": {"La": {"Vzz_1e21_V_per_m2": 5.57, "asymmetry": 0.0, "Vzz_axis": "along c (towards a neighbouring H)", "isotope": "139La", "quadrupole_coupling_size_MHz": 27.7, "highest_NQR_line_MHz": 5.95}, "H1": {"Vzz_1e21_V_per_m2": 0.114, "asymmetry": 0.0, "isotope": "2H", "quadrupole_coupling_size_MHz": 0.0078, "highest_NQR_line_MHz": 0.0059}, "H2": {"Vzz_1e21_V_per_m2": -0.36, "asymmetry": 0.0, "isotope": "2H", "quadrupole_coupling_size_MHz": 0.025, "highest_NQR_line_MHz": 0.019}, "Po": {"Vzz_1e21_V_per_m2": 12.5, "asymmetry": 0.0}}}, "structure": {"cell": {"a": 4.146, "c": 24.352}, "sites": [["La", "6c", 0, 0, 0.2371], ["H", "6c", 0, 0, 0.1369], ["H", "6c", 0, 0, 0.4361], ["Po", "3a", 0, 0, 0]], "relaxed_in": "r²SCAN", "starting_structure": "a guess, made by putting other elements into another crystal's structure, with its cell estimated from like compounds, by learned potentials and a fit to DFT's volumes"}, "ground_state": {"method": "r²SCAN", "program": "dft", "energy_above_hull_meV_per_atom": 2, "magnetic_order": "none"}, "run_times": {"this_property": ["r²SCAN single point with electric field gradients (7 atoms, 392 k-points): 12 s on 4 vCPUs (Intel Xeon)."]}}